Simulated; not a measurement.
{"fragment": "Ir(C2H4)2(acac)", "formula": "IrC9H15O2", "covered_by": "O*, 12 in the cell, or 7.4 a nm²", "abbreviations": {"acac": "acetylacetonate, C5H7O2"}, "face": "Ir(111)", "about": "Part of a network of reactions for the thermal atomic layer deposition of Ir on itself. The slab was cut from the crystal at rev-vdW-DF2's lattice (a = 3.859 Å), and is 11.1 Å thick, with its lowest 67% of atoms held. In rev-vdW-DF2's tests of this slab with Cl, CO and an adatom, a finer k-mesh than the energies' moved an energy of adsorption by up to 0.02 eV (1.0%), a wider cell (where the site was the same) by 0.05 eV (2.3%), and more held layers by 0.06 eV (2.9%), where the percentages are of those energies' mean size.", "method": "Plane-wave PAW DFT in our DFT code. rev-vdW-DF2 made the structures and vibrations, from starts that learned potentials proposed, and r²SCAN+rVV10, optB88-vdW and RPBE are single points on those structures. optB88-vdW is close kin to rev-vdW-DF2, so their agreement shows little. RPBE has no dispersion, so it binds large fragments too weakly, to the slab and to each other. A star marks what is adsorbed. Energies are electronic, with no zero-point energy unless they say so. PET-MAD ran with D3 dispersion. The slab is Ir150, with its lowest 100 atoms held, in a cell of 1.61 nm² by 30 Å, with a dipole correction. Its k-mesh is 2×2 shifted for structures and 3×3 shifted for energies, which are extrapolated from a Gaussian smearing of 0.2 eV. Each energy had a search for lower electronic states. rev-vdW-DF2's also tested for a magnet, and the other methods have spin only where it found one. In a bond or a structure the slab's atoms are marked (s) and the layer's (l), and z is from the slab's highest atom under the layer alone. Atoms count as bonded within 1.22 times the sum of their covalent radii plus 0.1 Å, and hollows of different stacking aren't told apart. Wavenumbers are with the slab held still, so by the reduced mass the stretch of a bond to one of its atoms is too low, by up to about half where that atom is much the lighter. The layer is held still too, so the stretch of a heavy atom's bond to one of its light atoms can be several times too low. The layer's copies are spectators, and whatever the equation names is added to them. Every structure has that same count, which stay whole on the slab but are arranged anew, and its energy is taken against the layer alone, as its own search arranged it, which needn't be the lowest way. What is added can squeeze the spectators into the rest of a small cell, which can cost more than on a wide face at this coverage. Only a metal atom that is added, bare or in a complex, may bond to spectators, and not if one of its ligands is their like. Any other bond to one counts as another species, and so as another step. Whether such a layer would form, or last at a process's temperature, isn't tested here.", "the_layer_alone_in_rev-vdW-DF2": {"copies_by_their_bonds": {"O to 3 Ir": 12}}, "known_errors": ["Against 9 binding energies of H, O and small molecules on Ru, Rh and Ir, derived from measurements, the mean absolute error was 0.33 eV (29% of the mean size) in rev-vdW-DF2, 0.49 (43%) in r²SCAN+rVV10, 0.33 (29%) in optB88-vdW and 0.29 (25%) in RPBE. In rev-vdW-DF2, all of them were too strong. RPBE's error is mostly that of NH₃ and two alkanes, which it binds too weakly or not at all. In rev-vdW-DF2, 7 differences between them of over 0.2 eV (0.61 on average) were 25% off, and 100% had the right sign. So rev-vdW-DF2 missed our pass mark (0.2 eV and 25%, with differences under 50% off and 85% right in sign). Trends between faces are barely tested. No measured case had a halogen, a precursor or a large ligand, or was on Mo or a compound.", "In all 26 whole reactions that were checked against tabulated enthalpies (of metal halides, carbonyls and RuO₄), all four methods put the way from the gaseous precursor to the film too far uphill, by a mean 1.6 to 1.9 eV a molecule (47% to 57% of the mean size). Their spread doesn't show this error, and how it's shared among the steps is unknown.", "That check is of clean faces. Among spectators only two values were checked, water's binding among O on Ru and CO's barrier to burning among O on Rh (with 0.44 of a layer, against the measured 0.5), and the mean absolute error was 0.18 eV (20% of the mean size) in rev-vdW-DF2, 0.33 (37%) in r²SCAN+rVV10, 0.18 (21%) in optB88-vdW and 0.27 (30%) in RPBE. These are too few for a pass.", "A lower arrangement may exist. A fragment that is no step's reactant has seldom had such a start.", "Of 161 random states and tops on covered faces, a search twice as long from another seed found one lower by over 0.1 eV for 29 (18%), by 1.12 eV at most, and only a higher one for 25. It found one for 1 of the 2 that had none.", "In 14 random cases with no spin in the narrower cells, VASP's r²SCAN+rVV10 gave the saddles' heights over their two ends within 0.008 eV of this program's on average (1.0% of their mean size), and 0.04 eV at worst."], "search": "The learned potential PET-MAD relaxed 56 starts, and then 32 changes to the lowest. The starts brought the free molecule down onto the layer or into a hole in it, or took its poses from the clean face, so a lower form may lie behind a barrier. Another learned potential relaxed the lowest again. DFT relaxed 4 of the proposed structures.", "reaction": "Ir(C2H4)2(acac)(g) → Ir(C2H4)2(acac)*", "its_energy_eV": {"covered": {"rev-vdW-DF2": -1.64, "r²SCAN+rVV10": -2.29, "optB88-vdW": -1.67, "RPBE": 1.66, "range": "3.95 eV, 218% of their mean size (0.65 eV without RPBE)", "signs": "differ, but only by RPBE's"}, "clean": {"rev-vdW-DF2": -2.49, "r²SCAN+rVV10": -3.06, "optB88-vdW": -2.48, "RPBE": 0.33}}, "rise_from_the_clean_face_eV": {"rev-vdW-DF2": 0.85, "r²SCAN+rVV10": 0.76, "optB88-vdW": 0.81, "RPBE": 1.33, "range": "0.57 eV, 61% of their mean size (0.09 eV without RPBE)", "signs": "agree"}, "entrance": "PET-MAD pressed the molecule through the layer onto the slab and lifted it off in several ways, and DFT relaxed only the highest point of the lowest one or two, with the height of its centre held and springs that keep its bonds from stretching far, which can raise it. A point whose layer then moved by over 0.8 Å is passed over, so the easiest way in may be lower. It lay 2.5 Å from the slab, and at -1.01 eV against the free molecule in rev-vdW-DF2. So no clear barrier over the gas was seen, but the potential may hide one further in.", "in_rev-vdW-DF2": {"bonded": "Ir to 2 Ir; C to 1 Ir (×2); O to 1 Ir", "bonded_on_the_clean_face": "Ir to 3 Ir; C to 1 Ir (×2); O to 1 Ir", "bonds_to_the_slab_Å": {"Ir1–Ir(s)": [2.78, 2.79], "C18–Ir(s)": [2.21], "O19–Ir(s)": [2.06], "C20–Ir(s)": [2.19]}, "own_bonds_Å": {"Ir1–C2": 2.15, "Ir1–C5": 2.15, "C2–C5": 1.42, "Ir1–C8": 2.19, "Ir1–C11": 2.15, "C8–C11": 1.4, "C14–C18": 1.52, "Ir1–O19": 2.16, "C18–O19": 1.43, "C18–C20": 1.5, "C20–C22": 1.46, "C22–C23": 1.5, "Ir1–O27": 2.16, "C22–O27": 1.26}, "bader_charge_e": 0.29, "bader_charges_e": {"Ir1": 0.74, "C2": -0.09, "C5": -0.07, "C8": -0.06, "C11": -0.06, "C14": 0.03, "C18": 0.37, "O19": -0.95, "C20": -0.11, "C22": 0.81, "C23": -0.0, "O27": -1.06}, "work_function_eV": {"the_layer_alone": 6.26, "with_it": 4.95}, "wavenumbers_cm-1": "69 78 101 105 116 134 140 150 177 185 194 210 213 245 247 263 278 284 311 384 390 405 435 460 485 496 537 567 626 666 742 752 770 805 811 860 908 936 938 968 971 994 996 1013 1017 1021 1023 1073 1145 1176 1179 1181 1199 1250 1338 1347 1348 1413 1414 1418 1422 1422 1426 1473 1499 1507 2907 2947 2995 3005 3010 3024 3025 3033 3037 3038 3059 3102 3105 3128 3131", "to_the_nearest_spectators_Å": ["H12–O(l) 2.28", "H21–O(l) 2.29", "H16–O(l) 2.39"], "structure_Å": "Ir1 0.00 0.00 2.45; C2 -0.20 -1.07 4.31; H3 0.47 -0.68 5.08; H4 -1.25 -1.11 4.59; C5 0.29 -1.95 3.31; H6 -0.40 -2.64 2.82; H7 1.34 -2.27 3.30; C8 2.08 0.31 3.07; H9 2.37 -0.49 3.77; H10 2.77 0.44 2.24; C11 1.28 1.37 3.49; H12 1.30 2.32 2.95; H13 0.91 1.43 4.52; C14 -3.93 -1.21 3.07; H15 -4.99 -0.92 3.08; H16 -3.86 -2.30 2.94; H17 -3.49 -0.94 4.05; C18 -3.20 -0.48 1.97; O19 -1.85 -0.95 1.87; C20 -3.27 1.03 2.02; H21 -4.31 1.34 2.19; C22 -2.43 1.81 2.91; C23 -2.94 3.12 3.44; H24 -2.97 3.07 4.54; H25 -3.94 3.37 3.05; H26 -2.24 3.92 3.17; O27 -1.29 1.48 3.35; Ir(s) 1.20 -0.82 0.08; Ir(s) -0.10 1.40 0.05; Ir(s) -4.10 -0.86 -0.01; Ir(s) -1.43 -0.93 -0.14; Ir(s) -2.83 1.50 -0.07; O(l) 2.66 2.98 1.25; O(l) -5.46 3.07 1.22; O(l) -4.08 -3.98 1.25"}, "doubts": ["Some of these results are doubtful; see the notes after them."], "notes_on_the_results": {"doubts": ["On PET-MAD 23 of 112 starts of Ir(C2H4)2(acac)* on the clean face broke up, so it may split as it lands. Its state is only the lowest that stayed whole."]}, "run_times": ["a search for a fragment's layers with the learned potential PET-MAD (179 atoms): 2,130 s on 16 vCPUs (AMD EPYC).", "anneals by molecular dynamics, and relaxations with a learned potential, and not DFT (162 atoms): 146 s on one shared H100.", "relaxations with a learned potential, and not DFT, 2 runs (162 to 189 atoms): 1 to 2 s each on one shared H100.", "rev-vdW-DF2 relaxation of a slab in our DFT code, 8 runs (162 to 189 atoms): 179 to 2,658 s each on 16 vCPUs (AMD EPYC, Intel Xeon).", "a run of our DFT code that needed more memory, 4 runs (162 to 189 atoms): 199 to 1,017 s each on 16 vCPUs (AMD EPYC, Intel Xeon).", "rev-vdW-DF2 single point on a slab in our DFT code, with a search for lower electronic states, 5 runs (162 to 189 atoms): 723 to 1,369 s each on 32 vCPUs (AMD EPYC, Intel Xeon).", "a search for a fragment's poses with the learned potential PET-MAD (177 atoms): 3,212 s on 16 vCPUs (AMD EPYC).", "a search for a fragment's poses among spectators with the learned potential PET-MAD (189 atoms): 2,689 s on 16 vCPUs (Intel Xeon).", "r²SCAN+rVV10 single point on a slab in our DFT code, with a search for lower electronic states, 3 runs (162 to 189 atoms): 582 to 1,346 s each on 16 vCPUs (AMD EPYC, Intel Xeon).", "optB88-vdW single point on a slab in our DFT code, with a search for lower electronic states, 3 runs (162 to 189 atoms): 267 to 458 s each on 16 vCPUs (AMD EPYC, Intel Xeon).", "RPBE single point on a slab in our DFT code, with a search for lower electronic states, 3 runs (162 to 189 atoms): 201 to 274 s each on 16 vCPUs (AMD EPYC, Intel Xeon).", "rev-vdW-DF2 single point on a slab in our DFT code, with a search for lower electronic states, 2 runs (162 atoms): 91 to 308 s each on 16 vCPUs (AMD EPYC, Intel Xeon).", "rev-vdW-DF2 force constants of an adsorbate by finite differences in our DFT code, 5 runs (189 atoms): 1,949 to 2,791 s each on 16 vCPUs (AMD EPYC, Intel Xeon).", "rev-vdW-DF2 relaxation with a molecule's height held in our DFT code, with the learned potential PET-MAD choosing the steps, 2 runs (189 atoms): 1,948 to 3,121 s each on 16 vCPUs (AMD EPYC, Intel Xeon).", "r²SCAN+rVV10 single point on a slab in our DFT code, with a search for lower electronic states (189 atoms): 1,077 s on 32 vCPUs (AMD EPYC).", "optB88-vdW single point on a slab in our DFT code, with a search for lower electronic states (189 atoms): 1,005 s on 32 vCPUs (AMD EPYC).", "RPBE single point on a slab in our DFT code, with a search for lower electronic states (189 atoms): 830 s on 32 vCPUs (AMD EPYC)."]}